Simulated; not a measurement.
{"series": "Guests in place of Si at the coincidence interface of tetragonal MoSi2(110) with Ti(0001)", "what_changes": "the guest", "about": "These values are gathered from the members' own records, and the series may have further members that aren't given here. A pair of members is compared in the methods that have both. The methods disagree on it if two put it in opposite orders, each by more than any stated margin, and it's otherwise too close to tell if one is within that margin. Signs are counted likewise. A percentage is null where the mean size is within the margin. Agreement between methods doesn't show that they're right.", "quantities": [{"quantity": "segregation energy, in eV: the guest's lowest form at the interface less its lowest in the bulk, so negative where it's bound", "methods_and_checks": ["r²SCAN relaxations, from a learned potential's search, with the other methods as single points on those structures, scaled to their own lattices. They're at 0 K, with one guest in a small periodic cell. A guest is kept to its named sort of site, in the bulk too, though it may prefer another. In our tests on 6 cases at interfaces, twice the area moved the lowest segregation energy by 0.04 eV on average (8% of the mean size, and at most 0.11 eV), and the change in the work of separation by 0.07 eV on average (8% of the mean size, and at most 0.18 eV). Harder searches on other potentials found a form over 0.05 eV lower, in the bulk or at the interface, in none of 20 random cases, and on the faces in 4 of 20. None of those tests had a compound wire or SiO2. The perfect crystal's energy, from which a segregation energy counts, is corrected to a cell of 432 sites, by a method's own change there, or else by that of r²SCAN (or RPBE, for RPBE+D4). In MoSi2 and WSi2 a defect's energy can converge slowly with the cell's size. So a weak binding's sign may differ at a lower coverage. Too few measurements could be compared to pass or fail our segregation energies at interfaces. Against the only one, a loosely measured enthalpy at Al's interface with Al₂O₃, r²SCAN bound the guest too weakly, by 57% of the measured size."], "members": [{"member": "B in place of Si", "note": "Some forms at the interface were set aside, since their host stayed below the clean cell's energy without the guest. So that cell isn't its own lowest form. A form at the interface that relaxed about 0.1 eV lower isn't counted, since in it the host took a lower form of its own, whose gain isn't in that figure.", "r²SCAN": -1.1, "PBEsol": -0.85, "RPBE": -0.95}, {"member": "C in place of Si", "note": "Some forms at the interface were set aside, since their host stayed below the clean cell's energy without the guest. So that cell isn't its own lowest form. A form at the interface that relaxed about 1.8 eV lower isn't counted, since in it the host took a lower form of its own, whose gain isn't in that figure.", "r²SCAN": -2.34, "PBEsol": -2.03, "RPBE": -2.08}, {"member": "Al in place of Si", "note": "Some forms at the interface were set aside, since their host stayed below the clean cell's energy without the guest. So that cell isn't its own lowest form.", "r²SCAN": 0.27, "PBEsol": 0.24, "RPBE": 0.24}, {"member": "P in place of Si", "note": "Some forms at the interface were set aside, since their host stayed below the clean cell's energy without the guest. So that cell isn't its own lowest form. A form at the interface that relaxed about 0.9 eV lower isn't counted, since in it the host took a lower form of its own, whose gain isn't in that figure.", "r²SCAN": -0.84, "PBEsol": -0.79, "RPBE": -0.77}, {"member": "S in place of Si", "note": "Some forms at the interface were set aside, since their host stayed below the clean cell's energy without the guest. So that cell isn't its own lowest form. A form at the interface that relaxed about 1.7 eV lower isn't counted, since in it the host took a lower form of its own, whose gain isn't in that figure.", "r²SCAN": -1.64, "PBEsol": -1.57, "RPBE": -1.53}, {"member": "Cl in place of Si", "note": "Some forms at the interface were set aside, since their host stayed below the clean cell's energy without the guest. So that cell isn't its own lowest form. A form at the interface that relaxed about 1.9 eV lower isn't counted, since in it the host took a lower form of its own, whose gain isn't in that figure.", "r²SCAN": -2.13, "PBEsol": -1.77, "RPBE": -1.69}, {"member": "Cu in place of Si", "note": "Some forms at the interface were set aside, since their host stayed below the clean cell's energy without the guest. So that cell isn't its own lowest form. A form at the interface that relaxed about 0.1 eV lower isn't counted, since in it the host took a lower form of its own, whose gain isn't in that figure.", "r²SCAN": 0.09, "PBEsol": 0.06, "RPBE": 0.07}, {"member": "Mo in place of Si", "note": "A form at the interface that relaxed about 0.4 eV lower isn't counted, since in it the materials mixed.", "r²SCAN": -2.16, "PBEsol": -2.27, "RPBE": -2.07}, {"member": "Sb in place of Si", "note": "Some forms at the interface were set aside, since their host stayed below the clean cell's energy without the guest. So that cell isn't its own lowest form. A form at the interface that relaxed about 0.8 eV lower isn't counted, since in it the host took a lower form of its own, whose gain isn't in that figure.", "r²SCAN": -0.94, "PBEsol": -0.95, "RPBE": -0.85}], "agreement": {"margin": 0.05, "all methods": {"on_each_member's_sign": {"agree": 9, "disagree": 0}, "on_each_pair's_order": {"agree": 33, "disagree": 2, "too_close_to_tell": 1}}, "PBEsol against r²SCAN": {"on_each_member's_sign": {"agree": 9, "disagree": 0}, "on_each_pair's_order": {"agree": 33, "disagree": 2, "too_close_to_tell": 1}, "mean_difference": 0.0956, "mean_absolute_difference_as_percent_of_the_mean_size": 10.6, "mean_absolute_difference_in_changes_between_members_as_percent_of_their_mean_size": 17.3}, "RPBE against r²SCAN": {"on_each_member's_sign": {"agree": 9, "disagree": 0}, "on_each_pair's_order": {"agree": 34, "disagree": 0, "too_close_to_tell": 2}, "mean_difference": 0.129, "mean_absolute_difference_as_percent_of_the_mean_size": 10.9, "mean_absolute_difference_in_changes_between_members_as_percent_of_their_mean_size": 14.2}}}, {"quantity": "change in the ideal work of separation, in eV for each guest, when the interface is parted into two free faces, with the guest on the face of the wire", "methods_and_checks": ["r²SCAN relaxations, from a learned potential's search, with the other methods as single points on those structures, scaled to their own lattices. They're at 0 K, with one guest in a small periodic cell. A guest is kept to its named sort of site, in the bulk too, though it may prefer another. In our tests on 6 cases at interfaces, twice the area moved the lowest segregation energy by 0.04 eV on average (8% of the mean size, and at most 0.11 eV), and the change in the work of separation by 0.07 eV on average (8% of the mean size, and at most 0.18 eV). Harder searches on other potentials found a form over 0.05 eV lower, in the bulk or at the interface, in none of 20 random cases, and on the faces in 4 of 20. None of those tests had a compound wire or SiO2. This sort missed its lab check, of the sign of a guest's effect on adhesion. With the guest in the lowest form that counted on either face, r²SCAN (in some cases r²SCAN+rVV10) had the right sign in 12 of 13 cases where it lowers a measured adhesion, and in 6 of 11 where it raises one (3 of 11 before we found values on oxides' faces unsound, and stopped counting them). With the guest kept on the wire's face those were 9 of 13 and 9 of 11. Most of the measurements are loose, and a bare face can be far more reactive than a real one."], "members": [{"member": "B in place of Si", "note": "Some forms at the interface were set aside, since their host stayed below the clean cell's energy without the guest. So that cell isn't its own lowest form. A form at the interface that relaxed about 0.1 eV lower isn't counted, since in it the host took a lower form of its own, whose gain isn't in that figure. In r²SCAN, PBEsol and RPBE, on the faces, the cell without the guest is magnetic, and the guest can change its moments. The clean MoSi2 parts more easily within itself, so this isn't where the joint would break, and its own atoms may also gain by staying on the other face.", "r²SCAN": 0.76, "PBEsol": 0.81, "RPBE": 0.7}, {"member": "C in place of Si", "note": "Some forms at the interface were set aside, since their host stayed below the clean cell's energy without the guest. So that cell isn't its own lowest form. A form at the interface that relaxed about 1.8 eV lower isn't counted, since in it the host took a lower form of its own, whose gain isn't in that figure. In r²SCAN, PBEsol and RPBE, on the faces, the cell without the guest is magnetic, and the guest can change its moments. The clean MoSi2 parts more easily within itself, so this isn't where the joint would break, and its own atoms may also gain by staying on the other face.", "r²SCAN": 0.79, "PBEsol": 0.72, "RPBE": 0.56}, {"member": "Al in place of Si", "note": "Some forms at the interface were set aside, since their host stayed below the clean cell's energy without the guest. So that cell isn't its own lowest form. In r²SCAN, PBEsol and RPBE, on the faces, the cell without the guest is magnetic, and the guest can change its moments. The clean MoSi2 parts more easily within itself, so this isn't where the joint would break, and its own atoms may also gain by staying on the other face.", "r²SCAN": -0.51, "PBEsol": -0.5, "RPBE": -0.47}, {"member": "P in place of Si", "note": "Some forms at the interface were set aside, since their host stayed below the clean cell's energy without the guest. So that cell isn't its own lowest form. A form at the interface that relaxed about 0.9 eV lower isn't counted, since in it the host took a lower form of its own, whose gain isn't in that figure. In r²SCAN, PBEsol and RPBE, on the faces, the cell without the guest is magnetic, and the guest can change its moments. The clean MoSi2 parts more easily within itself, so this isn't where the joint would break, and its own atoms may also gain by staying on the other face.", "r²SCAN": 0.46, "PBEsol": 0.44, "RPBE": 0.35}, {"member": "S in place of Si", "note": "Some forms at the interface were set aside, since their host stayed below the clean cell's energy without the guest. So that cell isn't its own lowest form. A form at the interface that relaxed about 1.7 eV lower isn't counted, since in it the host took a lower form of its own, whose gain isn't in that figure. In r²SCAN, PBEsol and RPBE, on the faces, the cell without the guest is magnetic, and the guest can change its moments. The clean MoSi2 parts more easily within itself, so this isn't where the joint would break, and its own atoms may also gain by staying on the other face.", "r²SCAN": -0.98, "PBEsol": -0.41, "RPBE": -0.99}, {"member": "Cl in place of Si", "note": "Some forms at the interface were set aside, since their host stayed below the clean cell's energy without the guest. So that cell isn't its own lowest form. A form at the interface that relaxed about 1.9 eV lower isn't counted, since in it the host took a lower form of its own, whose gain isn't in that figure. In r²SCAN, PBEsol and RPBE, on the faces, the cell without the guest is magnetic, and the guest can change its moments. The clean MoSi2 parts more easily within itself, so this isn't where the joint would break, and its own atoms may also gain by staying on the other face.", "r²SCAN": -2.88, "PBEsol": -2.39, "RPBE": -3.03}, {"member": "Cu in place of Si", "note": "Some forms at the interface were set aside, since their host stayed below the clean cell's energy without the guest. So that cell isn't its own lowest form. A form at the interface that relaxed about 0.1 eV lower isn't counted, since in it the host took a lower form of its own, whose gain isn't in that figure. In r²SCAN, PBEsol and RPBE, on the faces, the cell without the guest is magnetic, and the guest can change its moments. The clean MoSi2 parts more easily within itself, so this isn't where the joint would break, and its own atoms may also gain by staying on the other face.", "r²SCAN": -0.96, "PBEsol": -0.85, "RPBE": -0.96}, {"member": "Mo in place of Si", "note": "A form at the interface that relaxed about 0.4 eV lower isn't counted, since in it the materials mixed. In r²SCAN, PBEsol and RPBE, on the faces, the cell without the guest is magnetic, and the guest can change its moments. The clean MoSi2 parts more easily within itself, so this isn't where the joint would break, and its own atoms may also gain by staying on the other face.", "r²SCAN": -0.78, "PBEsol": -0.62, "RPBE": -0.74}, {"member": "Sb in place of Si", "note": "Some forms at the interface were set aside, since their host stayed below the clean cell's energy without the guest. So that cell isn't its own lowest form. A form at the interface that relaxed about 0.8 eV lower isn't counted, since in it the host took a lower form of its own, whose gain isn't in that figure. In r²SCAN, PBEsol and RPBE, on the faces, the cell without the guest is magnetic, and the guest can change its moments. The clean MoSi2 parts more easily within itself, so this isn't where the joint would break, and its own atoms may also gain by staying on the other face.", "r²SCAN": -1.52, "PBEsol": -1.26, "RPBE": -1.56}], "agreement": {"margin": 0.05, "all methods": {"on_each_member's_sign": {"agree": 9, "disagree": 0}, "on_each_pair's_order": {"agree": 32, "disagree": 2, "too_close_to_tell": 2}}, "PBEsol against r²SCAN": {"on_each_member's_sign": {"agree": 9, "disagree": 0}, "on_each_pair's_order": {"agree": 32, "disagree": 2, "too_close_to_tell": 2}, "mean_difference": 0.173, "mean_absolute_difference_as_percent_of_the_mean_size": 18.0, "mean_absolute_difference_in_changes_between_members_as_percent_of_their_mean_size": 18.9}, "RPBE against r²SCAN": {"on_each_member's_sign": {"agree": 9, "disagree": 0}, "on_each_pair's_order": {"agree": 34, "disagree": 0, "too_close_to_tell": 2}, "mean_difference": -0.0578, "mean_absolute_difference_as_percent_of_the_mean_size": 7.1, "mean_absolute_difference_in_changes_between_members_as_percent_of_their_mean_size": 7.7}}}, {"quantity": "change in the ideal work of separation, in eV for each guest, when the interface is parted into two free faces, with the guest on the face of the other material", "methods_and_checks": ["r²SCAN relaxations, from a learned potential's search, with the other methods as single points on those structures, scaled to their own lattices. They're at 0 K, with one guest in a small periodic cell. A guest is kept to its named sort of site, in the bulk too, though it may prefer another. In our tests on 6 cases at interfaces, twice the area moved the lowest segregation energy by 0.04 eV on average (8% of the mean size, and at most 0.11 eV), and the change in the work of separation by 0.07 eV on average (8% of the mean size, and at most 0.18 eV). Harder searches on other potentials found a form over 0.05 eV lower, in the bulk or at the interface, in none of 20 random cases, and on the faces in 4 of 20. None of those tests had a compound wire or SiO2. This sort missed its lab check, of the sign of a guest's effect on adhesion. With the guest in the lowest form that counted on either face, r²SCAN (in some cases r²SCAN+rVV10) had the right sign in 12 of 13 cases where it lowers a measured adhesion, and in 6 of 11 where it raises one (3 of 11 before we found values on oxides' faces unsound, and stopped counting them). With the guest kept on the wire's face those were 9 of 13 and 9 of 11. Most of the measurements are loose, and a bare face can be far more reactive than a real one."], "members": [{"member": "C in place of Si", "note": "Some forms at the interface were set aside, since their host stayed below the clean cell's energy without the guest. So that cell isn't its own lowest form. A form at the interface that relaxed about 1.8 eV lower isn't counted, since in it the host took a lower form of its own, whose gain isn't in that figure. In r²SCAN, PBEsol and RPBE, on the faces, the cell without the guest is magnetic, and the guest can change its moments. The clean MoSi2 parts more easily within itself, so this isn't where the joint would break, and its own atoms may also gain by staying on the other face.", "r²SCAN": -0.99, "PBEsol": -1.02, "RPBE": -1.02}, {"member": "P in place of Si", "note": "Some forms at the interface were set aside, since their host stayed below the clean cell's energy without the guest. So that cell isn't its own lowest form. A form at the interface that relaxed about 0.9 eV lower isn't counted, since in it the host took a lower form of its own, whose gain isn't in that figure. In r²SCAN, PBEsol and RPBE, on the faces, the cell without the guest is magnetic, and the guest can change its moments. The clean MoSi2 parts more easily within itself, so this isn't where the joint would break, and its own atoms may also gain by staying on the other face.", "r²SCAN": -0.49, "PBEsol": -0.03, "RPBE": -0.52}, {"member": "S in place of Si", "note": "Some forms at the interface were set aside, since their host stayed below the clean cell's energy without the guest. So that cell isn't its own lowest form. A form at the interface that relaxed about 1.7 eV lower isn't counted, since in it the host took a lower form of its own, whose gain isn't in that figure. In r²SCAN, PBEsol and RPBE, on the faces, the cell without the guest is magnetic, and the guest can change its moments. The clean MoSi2 parts more easily within itself, so this isn't where the joint would break, and its own atoms may also gain by staying on the other face.", "r²SCAN": -2.48, "PBEsol": -1.83, "RPBE": -2.48}, {"member": "Cl in place of Si", "note": "Some forms at the interface were set aside, since their host stayed below the clean cell's energy without the guest. So that cell isn't its own lowest form. A form at the interface that relaxed about 1.9 eV lower isn't counted, since in it the host took a lower form of its own, whose gain isn't in that figure. In r²SCAN, PBEsol and RPBE, on the faces, the cell without the guest is magnetic, and the guest can change its moments. The clean MoSi2 parts more easily within itself, so this isn't where the joint would break, and its own atoms may also gain by staying on the other face.", "r²SCAN": -4.29, "PBEsol": -3.82, "RPBE": -4.36}, {"member": "Cu in place of Si", "note": "Some forms at the interface were set aside, since their host stayed below the clean cell's energy without the guest. So that cell isn't its own lowest form. A form at the interface that relaxed about 0.1 eV lower isn't counted, since in it the host took a lower form of its own, whose gain isn't in that figure. In r²SCAN, PBEsol and RPBE, on the faces, the cell without the guest is magnetic, and the guest can change its moments. The clean MoSi2 parts more easily within itself, so this isn't where the joint would break, and its own atoms may also gain by staying on the other face.", "r²SCAN": 0.17, "PBEsol": 0.26, "RPBE": -0.18}, {"member": "Mo in place of Si", "note": "A form at the interface that relaxed about 0.4 eV lower isn't counted, since in it the materials mixed. In r²SCAN, PBEsol and RPBE, on the faces, the cell without the guest is magnetic, and the guest can change its moments. The clean MoSi2 parts more easily within itself, so this isn't where the joint would break, and its own atoms may also gain by staying on the other face.", "r²SCAN": 1.65, "PBEsol": 1.85, "RPBE": 1.42}, {"member": "Sb in place of Si", "note": "Some forms at the interface were set aside, since their host stayed below the clean cell's energy without the guest. So that cell isn't its own lowest form. A form at the interface that relaxed about 0.8 eV lower isn't counted, since in it the host took a lower form of its own, whose gain isn't in that figure. In r²SCAN, PBEsol and RPBE, on the faces, the cell without the guest is magnetic, and the guest can change its moments. The clean MoSi2 parts more easily within itself, so this isn't where the joint would break, and its own atoms may also gain by staying on the other face.", "r²SCAN": -1.93, "PBEsol": -1.43, "RPBE": -1.93}], "agreement": {"margin": 0.05, "all methods": {"on_each_member's_sign": {"agree": 5, "disagree": 1, "too_close_to_tell": 1}, "on_each_pair's_order": {"agree": 21, "disagree": 0}}, "PBEsol against r²SCAN": {"on_each_member's_sign": {"agree": 6, "disagree": 0, "too_close_to_tell": 1}, "on_each_pair's_order": {"agree": 21, "disagree": 0}, "mean_difference": 0.334, "mean_absolute_difference_as_percent_of_the_mean_size": 20.0, "mean_absolute_difference_in_changes_between_members_as_percent_of_their_mean_size": 12.7}, "RPBE against r²SCAN": {"on_each_member's_sign": {"agree": 6, "disagree": 1}, "on_each_pair's_order": {"agree": 21, "disagree": 0}, "mean_difference": -0.101, "mean_absolute_difference_as_percent_of_the_mean_size": 5.9, "mean_absolute_difference_in_changes_between_members_as_percent_of_their_mean_size": 6.3}}}]}